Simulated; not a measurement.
{"formula": "TmFe2B2", "space_group": "I4/mmm", "property": "plasma frequency and Fermi velocity", "method": {"name": "r²SCAN", "program": "Our DFT code and BoltzTraP2 26.3.1", "known_error": "In our tests on 28 metals, its plasma frequencies missed the measured ones by 13% in the median and were mostly too high, most of all in the magnets Fe and FeSn, at 1.7 and 2.6 times the measured."}, "notes": ["BoltzTraP2 interpolated the bands from 338 irreducible k-points. The sums over the Fermi surface are at 300 K, without spin–orbit coupling. The plasma frequency is Drude's, unscreened. All electrons are taken to have one mean free path λ, which isn't calculated. Correlations that make electrons heavier are left out.", "These are the figures of the magnetic order that is given, and can change much with that order.", "The remaining notes are on the crystal's structure and ground state.", "Tm is calculated as trivalent, with its 4f electrons held in the core, so their moment and levels are left out. Its PAW file is pslibrary's, regenerated with an added f projector that was set by agreement with VASP.", "r²SCAN puts the magnetic metals Cr, Fe and Co too low in energy beside many of their compounds, so one that has been made can seem unstable, most of all where that element is among its competing phases.", "r²SCAN can give a metal moments that are too large, or that the real one lacks, and can choose the wrong order."], "structure": {"cell": {"a": 3.455, "c": 9.381}, "sites": [["Tm", "2a", 0, 0, 0], ["Fe", "4d", 0, 0.5, 0.25], ["B", "4e", 0, 0, 0.3898]], "relaxed_in": "r²SCAN", "starting_structure": "a calculated one from the Materials Project"}, "values": {"plasma_frequency_eV": 4.28, "rms_fermi_velocity_1e5_m_per_s": 5.08, "resistivity_times_mean_free_path_1e-16_ohm_m2": 14.7, "lowest_plasma_frequency_eV": 4.0, "highest_plasma_frequency_eV": 4.78, "resistivity_times_mean_free_path_along_best_axis_1e-16_ohm_m2": 13.7, "resistivity_times_mean_free_path_along_worst_axis_1e-16_ohm_m2": 15.3, "spin_polarisation_of_current_percent": 59}, "ground_state": {"method": "r²SCAN", "program": "our DFT code", "energy_above_hull_meV_per_atom": 39, "magnetic_order_without_4f_moments": "ferromagnetic"}, "notes_on_the_results": {"notes": ["The plasma frequency is 4.00 eV in the ab plane and 4.78 along c, with a root mean square of 4.28.", "The resistivity times λ is 15.3 × 10⁻¹⁶ Ω m² in the ab plane and 13.7 along c, with a harmonic mean of 14.7.", "The mean plasma frequency is 3.82 eV for the majority spin and 1.93 eV for the minority spin, which add in squares. In these sums the two spins have 0.20 and 0.10 states per eV and atom, with root-mean-square velocities of 5.58 and 3.93 × 10⁵ m/s. With one relaxation time, the current's spin polarisation is 59%, in favour of the majority spin."]}, "run_times": {"this_property": ["Our DFT code, r²SCAN single point with band energies (5 atoms, 1,568 k-points, bands at 153 k-points, spin-polarised): 19 s on 4 vCPUs (AMD EPYC).", "Our DFT code, r²SCAN single point with band energies, 2 runs (5 atoms, 1,568 k-points, spin-polarised): 10 s (bands at 338 k-points) and 10 s (bands at 320 k-points) on 16 vCPUs (AMD EPYC).", "BoltzTraP2, band interpolation and Boltzmann transport, 2 runs (5 atoms, 10 bands): 13 s (338 irreducible k-points) and 16 s (153 irreducible k-points) on 4 vCPUs (AMD EPYC).", "Together these used 8.5 vCPU-minutes."]}}